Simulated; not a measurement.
{"formula": "Cu2O(SeO4)", "space_group": "C2/m", "property": "effective masses", "method": {"name": "r²SCAN without spin–orbit coupling or phonons, as the bare bands' conductivity masses, averaged over each edge's carriers at 300 K", "program": "The DFT code and BoltzTraP2 26.3.1", "known_error": "We have no test on magnets or on bands as narrow as its electrons' and holes', whose masses depend strongly on the functional, and whose real carriers often hop as small polarons."}, "notes": ["A carrier's mass is the harmonic mean over directions.", "The distance to the next band is the least at one k-point, among the states within 0.1 eV of the edge.", "The moments are held in their order, which a real crystal may have lost at 300 K. Another order, even of nearly the same energy, can halve or double a heavy mass.", "The remaining notes are on the crystal's structure and ground state.", "r²SCAN can choose the wrong magnetic order, or give one to a crystal that really has none."], "caution": "Some of these results are doubtful; see the notes after them.", "values": {"electron_mass_mₑ": 8.5, "electron_masses_by_direction_mₑ": {"along b": 5.2, "at 4° from [101]": 7.6, "at 8° from [10−1]": 36}, "electron_density_of_states_mass_mₑ": 12, "effective_density_of_conduction_states_at_300_K_per_cm3": 1e+21, "distance_to_the_next_conduction_band_of_its_spin_eV": 0.0, "hole_mass_mₑ": 15, "hole_masses_by_direction_mₑ": {"at 3° from the normal to the bc plane": 11, "along b": 14, "at 3° from c": 26}, "hole_density_of_states_mass_mₑ": 12, "effective_density_of_valence_states_at_300_K_per_cm3": 1.1e+21, "distance_to_the_next_valence_band_of_its_spin_eV": 0.0}, "structure": {"cell": {"a": 9.449, "b": 6.396, "c": 7.875, "beta": 121.89}, "sites": [["Cu", "4e", 0.25, 0.25, 0], ["Cu", "4i", 0.0653, 0, 0.2088], ["Se", "4i", 0.4008, 0, 0.6836], ["O", "4i", 0.1528, 0, 0.0258], ["O", "4i", 0.2878, 0, 0.4387], ["O", "4i", 0.2982, 0, 0.7972], ["O", "8j", 0.0232, 0.2886, 0.749]], "relaxed_in": "r²SCAN", "starting_structure": "a calculated one from the Open Quantum Materials Database"}, "ground_state": {"method": "r²SCAN", "program": "dft", "energy_above_hull_meV_per_atom": 18, "magnetic_order": "antiferromagnetic"}, "notes_on_the_results": {"notes": ["Two bands of one spin meet at the conduction bottom.", "The gap of these bands, 1.07 eV, is well under HSE06's, 3.32, but HSE06 can overstate the gaps of such compounds, so either may be the nearer.", "The magnetic cell is twice as large as the crystal's primitive cell. That folds the bands, so the next band can be the same one, brought from another wavevector.", "The remaining notes are on the crystal's structure and ground state.", "In rougher runs, whose k-points may differ, another magnetic order has nearly the lowest one's energy, and a gap in r²SCAN that is about 0.3 eV narrower.", "In its magnetic order, a distortion shifts atoms by up to 0.02 Å, which is averaged out in the structure that is given.", "Without a U, the gap in r²SCAN of a compound with moments on an open d shell can be several times too narrow."]}, "run_times": {"this_property": ["r²SCAN single point with band energies, 8 runs (32 atoms, 96 k-points, spin-polarised): from 58 s (bands at 1 k-point) to 4.7 min (bands at 276 k-points) on 16 vCPUs (AMD EPYC), summing to 24 min.", "BoltzTraP2, band interpolation and Boltzmann transport (32 atoms, 18 bands, 557 irreducible k-points): 7 s on 4 vCPUs (AMD EPYC).", "Together these used 6.4 vCPU-hours."]}}